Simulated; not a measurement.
{"formula": "KGaCl3", "space_group": "P2_1/c", "property": "electric field gradients and quadrupole couplings", "method": {"name": "r²SCAN+rVV10", "program": "dft", "known_error": "In our tests on 74 crystals, 83 quadrupole couplings of various elements lay typically 10% from the measured ones, and within 25% four times in five, though small ones can be far off."}, "notes": ["The gradients are for atoms at rest. Vzz is the tensor's principal value of largest size. A coupling is the size of eQVzz/h, for the isotope's tabulated quadrupole moment Q (Stone, IAEA, INDC(NDS)-0833, 2021). A site's number counts its element's sites in the structure's order.", "The remaining notes are on the crystal's structure and ground state.", "The gap of a halide in r²SCAN+rVV10 is typically 25 to 35% too narrow, by our tests."], "caution": "Some of these results are doubtful; see the notes after them.", "structure": {"cell": {"a": 7.034, "b": 8.246, "c": 11.692, "beta": 122.56}, "sites": [["K", "4e", 0.2982, 0.1375, 0.251], ["Ga", "4e", 0.3603, 0.5987, 0.4342], ["Cl", "4e", 0.102, -0.0139, 0.7266], ["Cl", "4e", 0.1829, 0.6887, 0.5327], ["Cl", "4e", 0.5328, 0.6796, 0.9176]], "relaxed_in": "r²SCAN+rVV10", "starting_structure": "a calculated one from the Open Quantum Materials Database"}, "values": {"sites": {"K": {"Vzz_1e21_V_per_m2": 1.16, "asymmetry": 0.99, "isotope": "39K", "quadrupole_coupling_size_MHz": 1.68, "highest_NQR_line_MHz": 0.97}, "Ga": {"Vzz_1e21_V_per_m2": -9.53, "asymmetry": 0.25, "isotope": "69Ga", "quadrupole_coupling_size_MHz": 39.4, "highest_NQR_line_MHz": 19.9}, "Cl1": {"Vzz_1e21_V_per_m2": 14.1, "asymmetry": 0.15, "Vzz_axis": "towards a neighbouring Ga", "isotope": "35Cl", "quadrupole_coupling_size_MHz": 27.8, "highest_NQR_line_MHz": 13.9}, "Cl2": {"Vzz_1e21_V_per_m2": 13.6, "asymmetry": 0.15, "Vzz_axis": "towards a neighbouring Ga", "isotope": "35Cl", "quadrupole_coupling_size_MHz": 26.9, "highest_NQR_line_MHz": 13.5}, "Cl3": {"Vzz_1e21_V_per_m2": 13.2, "asymmetry": 0.11, "Vzz_axis": "towards a neighbouring Ga", "isotope": "35Cl", "quadrupole_coupling_size_MHz": 26.1, "highest_NQR_line_MHz": 13.1}}}, "ground_state": {"method": "r²SCAN+rVV10", "program": "dft", "energy_above_hull_meV_per_atom": 16, "magnetic_order": "none"}, "notes_on_the_results": {"notes": ["By Löwdin's projections, Cl1's p orbital along the axis of Vzz holds 1.65 electrons, and the two across it 1.92 each on average; Cl2's p orbital along the axis of Vzz holds 1.65 electrons, and the two across it 1.92 each on average; Cl3's p orbital along the axis of Vzz holds 1.67 electrons, and the two across it 1.92 each on average. These counts move charge from anions to cations, so they compare only between sites with like neighbours, and to about 0.03 electron. In our tests such counts followed large changes of a gradient, but not always those of about 10%.", "Where the asymmetry is near 1, Vzz's sign and axis say little.", "The remaining notes are on the crystal's structure and ground state.", "The crystal's relaxation moved far from the starting structure.", "The crystal lies 16 meV per atom above another structure of this formula, one built by analogy with a form of KInBr₃, in space group P-3."]}, "run_times": {"this_property": ["r²SCAN+rVV10 single point with electric field gradients (20 atoms, 72 k-points): 17 s on 16 vCPUs (Intel Xeon).", "r²SCAN+rVV10 single point (20 atoms, 72 k-points): 23 s on 16 vCPUs (Intel Xeon).", "Together these used 11 vCPU-minutes."]}}